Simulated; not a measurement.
{"formula": "Ag2GeS3", "space_group": "Cmc2_1", "property": "relaxed structure and ground state", "method": {"name": "SCAN", "program": "VASP 6.6.1", "in_general": "The crystal is relaxed with density functional theory in VASP, a plane-wave PAW code, using SCAN, a meta-GGA functional, with spin. DFT starts from a learned potential's guess (PET-MAD or PET-OMat) where that lies near the starting structure, and from the starting structure too where the guess goes far. A few collinear magnetic orders are tried wherever a moment survives, and the relaxation keeps the starting symmetry unless such an order lowers it. All this is at 0 K, for perfectly ordered crystals, without zero-point energy, spin–orbit coupling, a Hubbard U or long-range dispersion forces. VASP gives the energies, forces and stresses, and our own optimiser moves the atoms and the cell, with the stress corrected for the finite cutoff."}, "structure": {"cell": {"a": 11.767, "b": 7.019, "c": 6.451}, "sites": [["Ag", "8b", 0.1551, 0.1466, 0], ["Ge", "4a", 0, 0.3408, 0.4703], ["S", "4a", 0, 0.3575, 0.8345], ["S", "8b", 0.1573, 0.195, 0.3869]], "relaxed_in": "SCAN", "starting_structure": "a calculated one from the Materials Project", "before_relaxation": {"space_group": "Cmc2_1", "cell": {"a": 11.824, "b": 7.03, "c": 6.446}, "sites": [["Ag", "8b", 0.1554, 0.1498, 0], ["Ge", "4a", 0, 0.3392, 0.4721], ["S", "4a", 0, 0.3598, 0.8358], ["S", "8b", 0.1563, 0.1938, 0.3896]]}}, "values": {"volume_Å3_per_atom": 22.2, "density_g_per_cm3": 4.79, "formation_energy_eV_per_atom": -0.275, "band_gap_eV": 0.78, "least_direct_gap_eV": 0.97, "magnetic_order": "none"}, "notes_on_the_results": {"notes": ["Relaxed Ag₂GeS₃: space group Cmc2_1, 12 atoms in the primitive cell, 22.20 Å³ per atom, 4.79 g/cm³", "Neighbours: Ag has 4 S (1 at 2.51, 1 at 2.52 and 2 at 2.58 Å) [AgS₄ tetrahedron, angles 102 to 116°]. Ge has 4 S (2 at 2.18, 1 at 2.29 and 1 at 2.35 Å) [GeS₄ tetrahedron, angles 106 to 116°]. S1 has 2 Ge at 2.29 and 2.35 Å and 2 Ag at 2.58 Å. S2 has 1 Ge at 2.18 Å and 3 Ag (1 at 2.51, 1 at 2.52 and 1 at 2.58 Å). The shortest Ag–Ag distance is 3.65 Å, Ag–Ge 3.79 Å and Ge–Ge 3.92 Å.", "Formation energy: −0.275 eV per atom, from fcc Ag (space group Fm-3m), Ge (space group Fd-3m) and orthorhombic S₈ (space group Fddd).", "Magnetism: no moments survive from a start with parallel spins.", "Band gap (SCAN): 0.78 eV, indirect, from a point near k = (1, 0.17, 0) to Γ. The least direct gap is 0.97 eV, at Γ. Here k is in the reciprocal axes of the conventional cell."]}, "run_times": {"this_calculation": ["VASP, SCAN single point (12 atoms, 3×3×3 k-mesh, spin-polarised, light settings): 4.6 min on 4 vCPUs (AMD EPYC).", "VASP, SCAN single point, 2 runs (12 atoms): 2.6 min (96 k-points) and 4.9 min (128 k-points) on 16 vCPUs.", "The learned potential PET-OMat, finite-difference Hessian to precondition DFT's relaxation (12 atoms): 9 s on 4 vCPUs (Intel Xeon).", "VASP, SCAN relaxation (12 atoms, 36 k-points, 3 steps): 6.8 min on 16 vCPUs (AMD EPYC).", "VASP, SCAN single point with band energies (12 atoms, 96 k-points, bands at 107 k-points): 11 min on 16 vCPUs (AMD EPYC).", "Together these used 7.1 vCPU-hours."]}}